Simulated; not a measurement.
{"formula": "Sr2TeBrCl", "space_group": "C2/m", "property": "effective masses", "method": {"name": "r²SCAN+rVV10 without spin–orbit coupling or phonons, as the bare bands' conductivity masses, averaged over each edge's carriers at 300 K", "program": "The DFT code and BoltzTraP2 26.3.1", "known_error": "In our tests against HSE06 with spin–orbit coupling, r²SCAN's mean masses were 8% off for the electrons of 12 semiconductors and 13% off for the holes of nine, which were mostly too light."}, "notes": ["A carrier's mass is the harmonic mean over directions.", "The distance to the next band is the least at one k-point, among the states within 0.1 eV of the edge.", "Spin–orbit coupling on its heavy atoms can change the masses markedly.", "Values are capped at 50 mₑ. A heavier mass is only rough, and the interpolation's noise can make it far too light.", "Coordinates of k are in the reciprocal axes of the conventional cell.", "The remaining notes are on the crystal's structure and ground state.", "The gap in r²SCAN+rVV10 is typically 20 to 30% too narrow, by our tests.", "With spin–orbit coupling a gap in r²SCAN+rVV10 is usually too narrow, so it needn't be nearer the real one than the gap without."], "caution": "Some of these results are doubtful; see the notes after them.", "values": {"electron_mass_mₑ": 0.7, "electron_masses_by_direction_mₑ": {"along b": 0.36, "at 6° from a": 1.2, "at 6° from the normal to the ab plane": 1.5}, "electron_density_of_states_mass_mₑ": 0.82, "effective_density_of_conduction_states_at_300_K_per_cm3": 1.9e+19, "conduction_bottom_at": "zone-boundary point k = (1, 0, 0)", "distance_to_the_next_conduction_band_eV": 0.35, "hole_mass_mₑ": 1.1, "hole_masses_by_direction_mₑ": {"along b": 0.39, "along c": 3.8, "normal to the bc plane": "over 50"}, "hole_density_of_states_mass_mₑ": 2.9, "effective_density_of_valence_states_at_300_K_per_cm3": 1.2e+20, "valence_top_at": "zone-boundary point k = (1, 0, 0)", "distance_to_the_next_valence_band_eV": 0.08}, "structure": {"cell": {"a": 16.949, "b": 4.58, "c": 10.253, "beta": 107.33}, "sites": [["Sr", "4i", 0.149, 0, 0.3433], ["Sr", "4i", 0.3407, 0, 0.1787], ["Te", "4i", 0.3067, 0, 0.8509], ["Br", "4i", 0.0358, 0, 0.7221], ["Cl", "4i", 0.3339, 0, 0.4692]], "relaxed_in": "r²SCAN+rVV10", "starting_structure": "a calculated one from the Alexandria database"}, "ground_state": {"method": "r²SCAN+rVV10", "program": "dft", "energy_above_hull_meV_per_atom": 122, "magnetic_order": "none"}, "notes_on_the_results": {"notes": ["Holes, whose edge lies at the zone-boundary point k = (1, 0, 0): 0.39 mₑ along b, 3.82 along c and 470 normal to the bc plane, with a harmonic mean of 1.07. Their density-of-states mass, with all bands and valleys, is 2.91 mₑ. At the edge's own wavevector, the next band lies 0.23 eV lower. Among the states within 0.1 eV of the edge, that vertical distance falls to about 0.08 eV.", "With spin–orbit coupling the valence top is at Γ, so the holes' masses may differ from these."]}, "run_times": {"this_property": ["r²SCAN+rVV10 single point with band energies, 6 runs (10 atoms, 25 k-points): from 4 s (bands at 46 k-points) to 10 s (bands at 320 k-points) on 16 vCPUs (AMD EPYC), summing to 41 s.", "r²SCAN+rVV10 single point with band energies (10 atoms, 25 k-points, bands at 1 k-point): 4 s on 4 vCPUs (AMD EPYC).", "BoltzTraP2, band interpolation and Boltzmann transport (10 atoms, 6 bands, 692 irreducible k-points): 18 s on 4 vCPUs (AMD EPYC).", "Together these used 12 vCPU-minutes."]}}